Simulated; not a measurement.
{"formula": "BaAg2SnS4", "space_group": "I222", "property": "surface energy and band edges", "of": {"face": "(0 1 0)", "termination": "2 S, with BaAg2Sn at 1.38 Å beneath it as cut"}, "method": {"name": "r²SCAN on a slab, with HSE06 for the band edges that are marked so", "program": "dft", "known_error": "In our tests on ten faces, ionisation energies were on average 0.4 eV off in HSE06 and 0.8 in r²SCAN, and up to 1.1 and 1.7 too low (MgO), and seven faces' affinities 0.3 and 0.4 eV off on average, and up to 0.9 and 1.2; the surface energy is untested."}, "notes": ["The cut breaks 7.1 Ag–S (2.88 Å) and 7.1 Ba–S (3.33 Å) bonds per nm², for the two new faces together.", "The slab is bare and stoichiometric. A learned potential (PET-OMat) chose its cut and starting positions, from which r²SCAN relaxed it, with its middle held. A reconstruction may have been missed.", "The values leave out spin–orbit coupling.", "The remaining notes are on the crystal's structure and ground state.", "r²SCAN puts Cu's and Ag's filled d levels too high, so such a compound's gap is typically 0.6 to 1.1 eV too narrow, and can close."], "structure": {"cell": {"a": 6.862, "b": 7.232, "c": 8.188}, "sites": [["Ag", "4i", 0, 0, 0.3134], ["Ba", "2b", 0.5, 0, 0], ["Sn", "2d", 0, 0.5, 0], ["S", "8k", 0.2031, 0.3088, 0.1701]], "relaxed_in": "r²SCAN", "starting_structure": "a measured one from the Crystallography Open Database", "slab": {"atoms": 40, "thickness_A": 18.1, "surface_cell": {"a": 6.86, "b": 8.19, "gamma": 90.0}}}, "values": {"surface_energy_J_per_m2": 0.3, "ionisation_energy_eV": 5.16, "electron_affinity_eV": 4.34, "ionisation_energy_hse06_eV": 5.55, "electron_affinity_hse06_eV": 4.16, "gap_at_face_eV": 0.82, "tensile_surface_stress_averaged_over_directions_N_per_m": 0.7, "outer_atoms_move_out_from_slab_middle_A": {"S": 0.06}}, "ground_state": {"method": "r²SCAN", "program": "dft", "energy_above_hull_meV_per_atom": 0, "magnetic_order": "none"}, "run_times": {"this_property": ["The learned potential PET-OMat, first guess at the structure, which DFT may not use (8 atoms): 7 s on 4 vCPUs (Intel Xeon).", "The learned potential PET-OMat, screening and relaxations of candidate slabs, 3 runs (at most 128 atoms): from 79 s (1 face) to 5.9 min (12 faces) on 16 vCPUs (AMD EPYC), summing to 9.3 min.", "r²SCAN relaxation in a fixed cell, 6 runs (cell with vacuum): from 29 s (24 atoms, 12 k-points, 5 steps) to 1.8 min (64 atoms, 12 k-points, 6 steps) on 16 vCPUs (AMD EPYC), summing to 5.1 min.", "r²SCAN single point, 7 runs: from 23 s (8 atoms, 200 k-points) to 63 s (24 atoms, 20 k-points, cell with vacuum) on 4 vCPUs (AMD EPYC), summing to 5.2 min.", "r²SCAN single point, 5 runs (cell with vacuum): from 29 s (40 atoms, 20 k-points) to 59 s (64 atoms, 15 k-points) on 16 vCPUs (AMD EPYC), summing to 3.6 min.", "r²SCAN single point with band energies, 3 runs (cell with vacuum): from 58 s (40 atoms, 20 k-points, bands at 16 k-points) to 2.4 min (64 atoms, 15 k-points, bands at 14 k-points) on 16 vCPUs (AMD EPYC), summing to 4.3 min.", "r²SCAN single point with band energies, 2 runs (8 atoms, bands at 1 k-point): 16 s (96 k-points) and 17 s (108 k-points) on 4 vCPUs (AMD EPYC).", "HSE06 single point (8 atoms, 96 k-points): 12 s on 16 vCPUs (AMD EPYC).", "HSE06 single point, 2 runs (24 atoms, cell with vacuum): 7.2 min (9 k-points) and 8.2 min (6 k-points) on 16 vCPUs (AMD EPYC).", "HSE06 single point, unfinished (48 atoms, 6 k-points, cell with vacuum): 5.0 h on 16 vCPUs (AMD EPYC).", "Together these used 91 vCPU-hours.", "These runs were for 3 cuts of its faces together."]}}